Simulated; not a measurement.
{"film": "amorphous In–Ga–Zn oxide (In:Ga:Zn = 2:3:1)", "defect": "an oxygen vacancy", "series": "Oxygen vacancies in amorphous In–Ga–Zn oxide (In:Ga:Zn = 2:3:1), from site to site", "method": "Plane-wave PAW DFT in our DFT code, at the one k-point (¼, ¼, ¼) and at the film's own fixed lattice. r²SCAN found the structures, with the middle of a smooth cutoff at 330 eV in the searches and then at 540 eV. HSE06, DD-PBE0 and HISS are single points at those structures, at 510 eV. DD-PBE0 has 1/ε∞ = 0.282 of exact exchange, by the film's calculated ε∞, and HISS is a double range-separated hybrid. An even number of electrons was relaxed without spin, and then tested for a lower magnetic state in r²SCAN, but in the hybrids only at saddles with a narrow gap. \"HSE06, relaxed\" is no single point, but has each structure converged again in HSE06. At each charge DFT relaxed starting structures about the site, and for a full shell that stayed there a learned potential proposed more. The lowest form at the site was taken, which needn't be the lowest in the cell. Where hops were searched, it then settled, step by step, into any lower minimum that it reaches with its electrons kept, either over less than 0.2 eV or, if that minimum is no hop away, by a way no higher than its lowest hop. Values are for the settled form unless they say otherwise. A vacancy lies at that O site of the perfect film which is left over when all O are matched to those by the least movement, so it can move while trapped electrons stay on some of the same metals. An ionised one often settles at another site, and its main level then includes that move. Annealing, which wasn't done, would let an ionised one find lower sites and the glass close up further about it, and so raise its levels. A formation energy has the Fermi level at the conduction edge, counts O from ½O₂ and H from ½H₂ at rest, and has Kumagai and Oba's correction for a charge's images. A level (q/q′) is the Fermi level at which those charges tie. Levels are counted from the same method's conduction edge in the perfect cell, with its atoms at rest, so a negative one is in the gap and a positive one in the band. That edge is at Γ, from a 2×2×2 mesh. Electrons that spread over more than a quarter of the atoms are the band's, and give no value. Atoms' shares and charges, lengths and harmonic wavenumbers are r²SCAN's. A free energy adds the ideal gas and three modes for each atom that comes or goes, and no other change in the film's vibrations or edges. To see whether the glass itself had relaxed, each full shell's form was undone, with any missing O put back in the best of up to 25 holes. A form one hop away wasn't, and may include such a gain. It's the end of one of the lowest few hops, and others may end lower. In, Ga and Zn count as bonded to O within 2.65, 2.35 and 2.5 Å, and to H within 2.45, 2.2 and 2.25. A bond to O is broken or made if it passes that by 0.15 Å on both sides. Coordinates are in Å from the O, the vacant site, the H or the middle of two H.", "film's_making": "The film is modelled by 8 cubic, periodic and stoichiometric cells of 174 atoms, with no surface and no hydrogen of their own. A learned potential cooled each from a melt, at 10 K/ps from 1,900 to 700 K, at no pressure. r²SCAN relaxed the cells to zero pressure, though a cube keeps a shear stress of about 1 GPa, and aged them: it put a vacancy (neutral, and +2) or a proton at each O, or a hydride beside each metal atom, relaxed, undid that and relaxed again, and kept any form that was over 0.04 eV lower with no O–O or metal–metal bond. A wider search can still find lower ones. A sputtered or ALD film isn't made so, and its structure may differ.", "known_errors": "At 34 sites r²SCAN's search was repeated with twice the effort and another seed. Of their 60 forms, 49 kept their energy within 0.05 eV. Seven came out lower, by up to 0.4 eV (about 30% of r²SCAN's gap), and four higher, by up to 0.75. Forms in five compositions were relaxed again in cells eight times as large, in r²SCAN at the lower cutoff and with no new search. Some bare vacancies then gave their electrons to the band, and fell by 0.4 to 1.5 eV (30% of r²SCAN's gap or more), so the small cell can hold forms that a film wouldn't. They were all three neutral ones whose filled level lay within 0.3 eV of the conduction edge, three of 13 from there to 0.7, and seven of nine at +1 within 0.6, but none of 13 deeper forms. With electrons kept at the defect, 39 levels moved by 0.05 eV (root mean square; 4% of that gap), and 81 formation energies by 0.06, but 20 others, in which more than five atoms move over 0.5 Å, by 0.18 (15%). At the same structures, 16 r²SCAN levels differed in VASP by 0.04 eV, and 40 formation energies by 0.07 (root mean squares; 3 and 5% of the gap). From each method's conduction edge, 29 levels lay on average 0.57 eV higher in r²SCAN than in the RPA with G₀W₀'s edge, and 0.40 higher in HSE06 (19 and 14% of G₀W₀'s gap). DD-PBE0's and HISS's differed from the RPA's by 2 and 5% of it (root mean squares), though their gaps are 17% wider. Where the ionised vacancy barely stays at its site, how far it settles depends on the search. ", "lab_check": "We found no measured thermodynamic level or formation energy of this defect in an amorphous film, so those and their trends with composition are unchecked. In crystalline ZnO, each method makes the vacancy deep, with no stable +1 charge, as is observed. Its filled level's depth there was 32% (1.0 eV) less than its absorption peak's energy in HSE06, which misses our bar of 0.8 eV, and 9 to 11% less in DD-PBE0 and HISS. With no bar set, 53 neutral vacancies' filled levels in amorphous InGaZnO₄ were compared with the mean optical depths of states in two sorts of transistor, which were put down to vacancies only by comparison with DFT. On average HSE06's were 17 and 31% too shallow, DD-PBE0's 36 and 13% too deep, and HISS's within 15%. HSE06's gap of amorphous InGaZnO₄ is 21% under measured ones, and DD-PBE0's and HISS's are 8 to 9% over.", "cell": {"atoms": "In24 Ga36 Zn12 O102", "side_Å": 12.95, "film's_density_g/cm³": 5.81}, "site": "cell 5, site 133 (In2GaZn), an O that was chosen at random, apart from its cell's others", "that_O_in_the_perfect_film": {"its_metals_(and_how_many_O_each_has)": "Ga at 1.89 Å (4 O), Zn at 2.11 Å (5 O), In at 2.19 Å (6 O), In at 2.43 Å (5 O)", "Bader_charge_e": -1.29, "electron's_potential_energy_over_the_mean_at_O_eV": 0.68, "atoms_within_3.5_Å_xyz": "O 0.00 0.00 0.00; Ga 1.60 -0.13 -1.01; Zn -0.06 1.58 1.40; In 0.70 -1.56 1.36; In -2.42 0.11 -0.13; O 1.06 0.34 2.48; O 2.61 -0.67 0.49; O -2.10 -1.56 1.00; O -2.02 -0.46 -2.06; O -2.01 2.08 0.45; O 0.15 -3.07 -0.08; O 0.42 3.09 0.32; O 1.99 1.11 -2.26; O 2.01 -1.61 -2.10; Ga 2.88 0.67 1.85; O -0.76 2.52 -2.30"}, "cell's_gap_eV": {"r²SCAN": 1.56, "HSE06": 2.67, "DD-PBE0": 3.69, "HISS": 3.62, "HSE06, relaxed": 2.74}, "calculated_static_permittivity_in_the_correction": 12.9, "charges": [{"charge": "+2", "starting_structures": "27", "film's_change": {"furthest_move": "Ga by 1.10 Å", "move_over_0.5_Å": "2 Ga and 2 O", "bonds_broken": "1 Ga–O", "bonds_made": "1 In–O and 2 Ga–O"}, "atoms_within_3.5_Å_xyz": "In 0.73 -1.59 1.43; Zn -0.23 1.74 1.55; O 0.87 0.37 2.32; O -1.90 -1.37 1.00; O 2.45 -0.63 0.49; O 0.13 -2.72 -0.21; O -2.08 -0.38 -1.90; O -2.02 1.98 0.50; In -2.88 0.14 -0.03; Ga 2.68 -0.07 -1.23; O 0.25 3.01 0.22; O 1.75 0.97 -2.35; Ga 2.78 0.74 1.81", "formation_energy_eV": {"r²SCAN": 2.06, "HSE06": 2.27, "DD-PBE0": 3.16, "HISS": 3.3, "HSE06, relaxed": 2.31}, "of_which_the_images'_correction_in_r²SCAN_eV": 0.37, "a_lower_form_one_hop_away": {"hop": "the vacancy moves", "barrier_in_r²SCAN_eV": 0.99, "formation_energy_eV": {"r²SCAN": 1.92, "HSE06": 2.04, "DD-PBE0": 2.94, "HISS": 3.04, "HSE06, relaxed": 2.07}}}, {"charge": "+1", "starting_structures": "4, of which 4 gave electrons to the conduction band", "no_form": "r²SCAN found none here, and the hybrids weren't tried."}, {"charge": "0", "starting_structures": "35, of which 13 gave electrons to the conduction band", "trapped_electrons": {"of_the_highest_filled_level": "Ga with 3 O has 20% (and gains 0.58 e), In with 4 O has 19% (and gains 0.58 e)", "closest_of_those_metals": "Ga–In at 2.59 Å, against 2.91 in the perfect film"}, "film's_change": {"furthest_move": "O by 0.82 Å", "move_over_0.5_Å": "1 O", "bonds_broken": "1 In–O", "bonds_made": "2 In–O and 1 Zn–O"}, "atoms_within_3.5_Å_xyz": "In 0.62 -1.50 0.95; Ga 1.90 -0.36 -1.00; Zn -0.03 1.71 1.64; O -1.80 -1.46 1.00; O 1.15 0.32 2.29; O -1.90 1.95 0.53; O -2.04 -0.45 -1.84; In -2.84 0.11 0.02; O 0.47 3.00 0.34; O 2.00 0.95 -2.29; O 0.18 -3.35 -0.13; O -0.72 2.44 -2.25; O 3.36 -0.50 0.22; Ga -1.11 3.26 -0.60", "trapped_electrons'_Kohn–Sham_level_eV": {"r²SCAN": -0.58, "HSE06": -1.18, "DD-PBE0": -2.08, "HISS": -1.72, "HSE06, relaxed": -1.3}, "formation_energy_eV": {"r²SCAN": 3.4, "HSE06": 3.21, "DD-PBE0": 3.28, "HISS": 3.63, "HSE06, relaxed": 3.21}}], "level_(+2/0)_from_the_conduction_edge_eV": {"r²SCAN": 0.67, "HSE06": 0.47, "DD-PBE0": 0.06, "HISS": 0.16, "HSE06, relaxed": 0.45}, "that_level_with_the_lower_forms_one_hop_away_eV": {"r²SCAN": 0.74, "HSE06": 0.59, "DD-PBE0": 0.17, "HISS": 0.3, "HSE06, relaxed": 0.57}, "stable_charge_at_the_conduction_edge,_before_any_hop": {"r²SCAN": "+2", "HSE06": "+2", "DD-PBE0": "+2", "HISS": "+2", "HSE06, relaxed": "+2"}, "those_methods_agree_on_it": true, "note_on_the_runs": "A run of rough relaxations has up to four, with the time of all and the steps of the longest.", "run_times": ["rough r²SCAN relaxations of a search, in our DFT code, 36 runs (173 to 174 atoms): 76 to 4,885 s each on 4 vCPUs (AMD EPYC, Intel Xeon).", "relaxations with a learned potential, and not DFT, 2 runs (173 atoms): 5 s each on one shared H100.", "r²SCAN relaxation and single point, in our DFT code, 3 runs (173 to 174 atoms): 178 to 610 s each on 8 vCPUs (AMD EPYC, Intel Xeon).", "single points in HSE06, DD-PBE0, HISS, with the search for lower states, in our DFT code, 2 runs (173 atoms): 45 s each on one H100.", "HSE06 relaxation and single point, in our DFT code, 2 runs (173 atoms): 25 to 35 s each on one H100.", "the molecule O₂ in each method, in our DFT code (2 atoms): 42 s on one H200.", "r²SCAN force constants by finite differences, in our DFT code (174 atoms): 230 s on 8 vCPUs (AMD EPYC).", "single points in HSE06, DD-PBE0, HISS, with the search for lower states, in our DFT code (174 atoms): 2,368 s on 16 vCPUs (Intel Xeon).", "HSE06 relaxation and single point, in our DFT code (174 atoms): 868 s on 16 vCPUs (Intel Xeon).", "single points in r²SCAN, HSE06, DD-PBE0, HISS, with the search for lower states, in our DFT code (174 atoms): 2,927 s on 32 vCPUs (AMD EPYC).", "single points in HSE06, with the search for lower states, in our DFT code (174 atoms): 46 s on one H100."]}